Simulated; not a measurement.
{"formula": "FeAl", "space_group": "Pm-3m", "property": "the elastic constants, and the bulk, shear and Young's moduli", "method": {"name": "small strains, starting from the crystal as relaxed in vdW-DF2", "program": "VASP 6.6.1", "run_in": "vdW-DF2", "as_run": ["VASP strained the relaxed crystal, in vdW-DF2."], "in_general": "The cell is strained slightly along each independent direction, its atoms are relaxed, and the elastic constants are read from the stresses, in the ground state's own method and magnetic order. The moduli are Hill's means for a dense polycrystal at 0 K. They say how a perfect crystal gives at first, and nothing of when it yields or breaks. Our DFT code, VASP or ABINIT gives the forces and stresses, and our own scripts fit the constants to them. Outside our DFT code they also relax the atoms, and they correct VASP's stress for its cutoff."}, "notes": ["VASP strained the relaxed crystal, in vdW-DF2."], "values": {"bulk_modulus_in_GPa": 160, "shear_modulus_in_GPa": 83, "Young's_modulus_in_GPa": 213}, "structure": {"cell": {"a": 2.912}, "sites": [["Fe", "1a", 0, 0, 0], ["Al", "1b", 0.5, 0.5, 0.5]], "relaxed_in": "vdW-DF2", "starting_structure": "a measured one from the Crystallography Open Database"}, "notes_on_the_results": {"notes": ["Elastic constants in GPa (atoms relaxed under strains of about 2%): C₁₁ = 226, C₁₂ = 127, C₄₄ = 118.", "A polycrystal, by Hill's mean: bulk modulus 160 GPa, shear modulus 83.4 GPa, Young's modulus 213 GPa, Poisson's ratio 0.28."]}, "run_times": {"this_calculation": ["The learned potential PET-OMat, finite-difference Hessian to precondition DFT's relaxation, 3 runs (2 atoms): 1 s each on 4 vCPUs (AMD EPYC), summing to 3 s.", "VASP, vdW-DF2 relaxation in a fixed cell for the elastic constants, 3 runs (2 atoms, 28×28×28 k-mesh, spin-polarised, 1 step): 53 s to 5.7 min each on 16 vCPUs, summing to 12 min.", "Together these used 3.1 vCPU-hours."]}}